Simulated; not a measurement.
{"formula": "Mg14CrBi", "space_group": "Amm2", "property": "magnetic ground state among collinear orders", "method": {"name": "r²SCAN", "program": "dft", "known_error": "On metals of V to Ni other than oxides and halides in our tests, it told rightly whether a magnet has a net moment or is an antiferromagnet in 82 of 96, made strong magnets' net moments 14% too large on average, and gave moments to 13 of 22 that have no magnetic order. Its competing phases and elements may have used any of our builds. Put on one zero, their energies agreed within 0.13 meV per atom in nine of ten, but about one magnetic run in fifty ended in another state."}, "notes": ["The moments are spins alone, and a site's is that within a sphere whose radius is about 0.4 of its atom's shortest bond.", "The values with spin–orbit coupling rest on a further run, with no atom moved and the spins started along c. All the others leave it out.", "r²SCAN puts the magnetic metals Cr, Fe and Co too low in energy beside many of their compounds, so one that has been made can seem unstable, most of all where that element is among its competing phases.", "Plain r²SCAN's moments in the antiferromagnetic metals that we tested were about right where the measured ones are large, but 1 to 2 μB too high where those are about 2 μB or less. Plain r²SCAN also gives moments, small or large, to many metals that have no magnetic order."], "caution": "Some of these results are doubtful; see the notes after them.", "structure": {"cell": {"a": 10.317, "b": 6.347, "c": 10.986}, "sites": [["Mg", "2a", 0, 0, 0], ["Mg", "2a", 0, 0, 0.4995], ["Mg", "4c", 0.2455, 0, 0.6691], ["Mg", "4c", 0.2533, 0, 0.1647], ["Mg", "4d", 0, 0.249, 0.2505], ["Mg", "4e", 0.5, 0.251, 0.7491], ["Mg", "8f", 0.2513, 0.2442, 0.9166], ["Cr", "2b", 0.5, 0, 0.9999], ["Bi", "2b", 0.5, 0, 0.502]], "relaxed_in": "r²SCAN", "starting_structure": "a calculated one from the Alexandria database"}, "values": {"magnetic_order": "antiferromagnetic", "kind_of_order_is_decided_in_this_method": true, "net_moment_μB_per_formula_unit": 0.0, "site_moments_μB": {"Cr": [4.15, -4.15]}, "with_spin_orbit": {"sizes_of_spin_moments_μB": {"Cr": 4.14}}, "without_it_on_the_same_k_points": {"sizes_of_spin_moments_μB": {"Cr": 4.13}}, "list_of_orders": [{"order": "the ground state's order (spins opposed in 2/3 of the Cr–Cr pairs at 6.35 Å and none at 10.30 Å)", "energy_meV_per_magnetic_atom": -17.9}, {"order": "parallel spins", "energy_meV_per_magnetic_atom": 0}, {"order": "spins opposed in 2/3 of the Cr–Cr pairs at 6.35 Å and all at 10.30 Å", "energy_meV_per_magnetic_atom": 11.2}, {"order": "spins opposed in none of the Cr–Cr pairs at 6.35 Å and all at 10.30 Å", "energy_meV_per_magnetic_atom": 38}]}, "ground_state": {"method": "r²SCAN", "program": "dft", "energy_above_hull_meV_per_atom": 70}, "notes_on_the_results": {"notes": ["By their coarse meshes of k-points, the list's energies can be several meV off.", "Spins are opposed in 2/3 of the Cr–Cr pairs at 6.34 Å. The spins form alternating (001) layers, 5.5 Å apart. With its spins parallel, the net moment is 4.26 μB per formula unit, which counts the spin outside the spheres too.", "This is the lowest state found from six collinear starts. The list's distances and energies, per Cr, are from rougher runs with fewer k-points, on the structure relaxed from parallel spins. With the two compared states relaxed and with the full k-points, this state lies 10.2 meV per Cr below parallel spins. The list leaves out further states, from +105 up."]}}